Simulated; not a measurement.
{"formula": "Y2Pt4Al3", "space_group": "Cmce", "property": "electric field gradients and quadrupole couplings", "method": {"name": "r²SCAN", "program": "dft", "known_error": "These runs use's own PAW data, which differ from the ground state's."}, "notes": ["The gradients are for atoms at rest. Vzz is the tensor's principal value of largest size. A coupling is the size of eQVzz/h, for the isotope's tabulated quadrupole moment Q (Stone, IAEA, INDC(NDS)-0833, 2021). A site's number counts its element's sites in the structure's order.", "Spin–orbit coupling is left out, which can move the gradients at and beside Pt. In our tests it moved some heavy elements' by next to nothing, and Bi's in Bi₂Se₃ by over half."], "caution": "Some of these results are doubtful; see the notes after them.", "structure": {"cell": {"a": 5.558, "b": 15.22, "c": 7.552}, "sites": [["Y", "8f", 0, 0.1061, 0.4083], ["Pt", "8e", 0.25, 0.4393, 0.25], ["Pt", "8f", 0, 0.1832, 0.0266], ["Al", "4a", 0, 0, 0], ["Al", "8e", 0.25, 0.2716, 0.25]], "relaxed_in": "r²SCAN", "starting_structure": "a calculated one from the Alexandria database"}, "values": {"sites": {"Y": {"Vzz_1e21_V_per_m2": 2.98, "asymmetry": 0.4}, "Pt1": {"Vzz_1e21_V_per_m2": -16.2, "asymmetry": 0.69, "Vzz_axis": "towards a neighbouring Pt"}, "Pt2": {"Vzz_1e21_V_per_m2": -16.5, "asymmetry": 0.35, "Vzz_axis": "at 59° to its shortest bond (to Al)"}, "Al1": {"Vzz_1e21_V_per_m2": 2.8, "asymmetry": 0.69, "isotope": "27Al", "quadrupole_coupling_size_MHz": 9.93, "highest_NQR_line_MHz": 2.77}, "Al2": {"Vzz_1e21_V_per_m2": 1.62, "asymmetry": 0.7, "isotope": "27Al", "quadrupole_coupling_size_MHz": 5.75, "highest_NQR_line_MHz": 1.6}}}, "ground_state": {"method": "r²SCAN", "program": "dft", "energy_above_hull_meV_per_atom": 0, "magnetic_order": "none"}, "notes_on_the_results": {"notes": ["By Löwdin's projections in the DFT code, Pt1's d orbitals hold 9.04 electrons, and dxy + dx²−y² − (dxz + dyz)/2 − dz² is +0.05, with z along the axis of Vzz; Pt2's d orbitals hold 9.02 electrons, and dxy + dx²−y² − (dxz + dyz)/2 − dz² is +0.06, with z along the axis of Vzz. These counts move charge from anions to cations, so they compare only between sites with like neighbours, and to about 0.03 electron. A positive imbalance makes Vzz more positive, but uneven p orbitals, which aren't counted, often outweigh it.", "The gradient at Pt1 and Pt2 is what is left of large parts that cancel.", "At Y, Al1 and Al2, a coarser mesh of k-points may change the gradient by up to a quarter, or by 0.04 × 10²¹ V/m² where it is small.", "We haven't compared a gradient at Pt1 and Pt2 with measurement, so the known error doesn't cover it."]}, "run_times": {"this_property": ["r²SCAN single point with electric field gradients (18 atoms, 672 k-points): 85 s on 4 vCPUs (Intel Xeon).", "r²SCAN single point with electric field gradients on a coarser k-mesh as a check (18 atoms, 320 k-points): 70 s on 4 vCPUs (Intel Xeon).", "r²SCAN single point (18 atoms, 320 k-points): 24 s on 16 vCPUs (AMD EPYC).", "Together these used 17 vCPU-minutes."]}}